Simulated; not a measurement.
{"formula": "Nb2W3Mo4", "space_group": "P-3m1", "property": "optical response and colour of a metal", "method": {"name": "r²SCAN", "program": "dft", "known_error": "In our tests on 21 metals, its reflectance near 633 nm missed the measured one by 4 percentage points in the median, but by 19 to 28 in copper, TiN and AuAl₂, and in an earlier test by 38 in VN."}, "notes": ["The spectrum is that of independent particles, without local fields or spin–orbit coupling. The free electrons' damping isn't calculated, but taken as 0.1 eV. The transitions between bands are smeared by 0.1 eV, and their lifetimes, which would smooth peaks and dips, are left out.", "A reflectance is a flat surface's at normal incidence, and the colour is that of its mirror reflection in daylight. They and ε are means over polarisations. The film is free-standing and has that mean ε, and the sunlight is AM1.5G. The sphere is far smaller than the wavelength, and a value for a range is a mean over photon energy.", "The lowest plasmon is taken as the first energy at which ε₁ rises through zero with an ε₂ under 2, or under 5 if that zero is sharp. The strongest peak of energy loss can lie far higher. Over 8 eV ε₁ often grazes zero, so the plasmon can be many eV wide, and another zero could have counted. Its energy hasn't been tested against measurement."], "structure": {"cell": {"a": 4.495, "c": 8.309}, "sites": [["Nb", "2d", "1/3", "2/3", 0.2211], ["W", "1a", 0, 0, 0], ["W", "2d", "1/3", "2/3", 0.559], ["Mo", "2c", 0, 0, 0.3368], ["Mo", "2d", "1/3", "2/3", 0.8881]], "relaxed_in": "r²SCAN", "starting_structure": "a calculated one from the Alexandria database"}, "values": {"unscreened_plasma_energy_of_free_electrons_eV": 6.38, "least_unscreened_plasma_energy_over_polarisations_eV": 6.3, "polarisation_of_plasmon_and_onset": "none, as they are those of the mean ε", "lowest_plasmon_eV": 10.88, "interband_onset_eV": null, "reflectance_percent": {"450 nm": 57, "550 nm": 56, "633 nm": 60, "650 nm": 60}, "permittivity_at_633_nm": {"ε1": -2.1, "ε2": 27}, "interband_ε2": {"0.5 eV": 93, "0.75 eV": 38, "1 eV": 33, "1.25 eV": 36, "1.5 eV": 33, "2 eV": 26, "3 eV": 23, "5 eV": 24}, "plasmonic_quality_−ε1/ε2_at_633_nm": 0.08, "colour_CIELAB": {"L*": 80, "a*": 3, "b*": 0, "C*": 3}, "sunlight_absorbed_by_an_opaque_piece_percent": 35, "daylight_through_a_10_nm_film_percent": 17, "width_of_hyperbolic_range_eV": 0.0, "absorption_of_a_small_sphere_in_water_um2_per_um3": {"400 to 700 nm": 10, "700 to 1350 nm": 3.9}, "mean_interband_ε2_from_800_to_2500_nm": 41}, "ground_state": {"method": "r²SCAN", "program": "dft", "energy_above_hull_meV_per_atom": 0, "magnetic_order": "none"}, "notes_on_the_results": {"notes": ["The free electrons' plasma energy is 6.38 eV (6.4 across c and 6.3 along c). The mean ε₁ first rises through zero at 2.19 eV, but with an ε₂ of 25 that is too damped to count as a plasmon. The lowest zero that is sharp, or has little loss, is the plasmon at 10.88 eV.", "Up to 8 eV, the mean ε₂ of the transitions between bands has a local peak of 24 at 4.8 eV. It is already over 1 at 0.3 eV, the lowest energy that is looked at, so no onset is given. A clear window, in which it stays under 1 just above the plasmon, is looked for only where the plasmon lies under 5 eV.", "The absorption of a small sphere of it in water has no strong, clear peak between 0.5 and 5 eV, but rises to 22 μm² per μm³ by 5 eV. The sphere's plasmon needs ε₁ near −3.5 and a small ε₂.", "From 4.52 eV to 4.62 eV, ε₁ is negative for one polarisation and positive for another. But to count as hyperbolic it has to be larger in size than ε₂ in both, and no such range is 0.05 eV wide. Within that stretch it comes nearest at 4.55 eV, where ε is 0.51 + 23i across c and −0.52 + 24i along c."]}, "run_times": {"this_property": ["r²SCAN single point with independent-particle optics (9 atoms, 450 k-points, 152 bands, k·p interpolation between the k-points): 2.2 min on 4 vCPUs (AMD EPYC)."]}}